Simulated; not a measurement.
{"formula": "Zr3Co2RhGa3", "space_group": "P-62m", "property": "magnetic ground state among collinear orders", "method": {"name": "r²SCAN", "program": "dft", "known_error": "On metals of V to Ni other than oxides and halides in our tests, it told rightly whether a magnet has a net moment or is an antiferromagnet in 82 of 96, made strong magnets' net moments 14% too large on average, and gave moments to 13 of 22 that have no magnetic order. Its competing phases and elements may have used any of our builds. Put on one zero, their energies agreed within 0.13 meV per atom in nine of ten, but about one magnetic run in fifty ended in another state."}, "notes": ["The moments are spins alone, and a site's is that within a sphere whose radius is about 0.4 of its atom's shortest bond.", "r²SCAN puts the magnetic metals Cr, Fe and Co too low in energy beside many of their compounds, so one that has been made can seem unstable, most of all where that element is among its competing phases.", "Plain r²SCAN's moments in the antiferromagnetic metals that we tested were about right where the measured ones are large, but 1 to 2 μB too high where those are about 2 μB or less. Plain r²SCAN also gives moments, small or large, to many metals that have no magnetic order."], "caution": "Some of these results are doubtful; see the notes after them.", "values": {"magnetic_order": "antiferromagnetic", "kind_of_order_is_decided_in_this_method": true, "net_moment_μB_per_formula_unit": 0.0, "site_moments_μB": {"Co": [1.04, -1.04]}, "list_of_orders": [{"order": "the ground state's order (spins opposed in none of the Co–Co pairs at 3.34 Å and all at 4.07 Å)", "energy_meV_per_magnetic_atom": -35}, {"order": "spins opposed in none of the Co–Co pairs at 3.34 Å and 2/3 at 4.07 Å", "energy_meV_per_magnetic_atom": -22}, {"order": "spins opposed in none of the Co–Co pairs at 3.34 Å and 1/3 at 4.07 Å", "energy_meV_per_magnetic_atom": -8.5}, {"order": "parallel spins (0.8 μB on Co)", "energy_meV_per_magnetic_atom": 0}, {"order": "spins opposed in all of the Co–Co pairs at 3.34 Å and all at 4.07 Å (0.6 μB on Co)", "energy_meV_per_magnetic_atom": 32}]}, "structure": {"cell": {"a": 7.053, "c": 3.344}, "sites": [["Zr", "3f", 0.4022, 0, 0], ["Co", "2d", "1/3", "2/3", 0.5], ["Rh", "1a", 0, 0, 0], ["Ga", "3g", 0.7256, 0, 0.5]], "relaxed_in": "r²SCAN", "starting_structure": "a calculated one from the Open Quantum Materials Database"}, "ground_state": {"method": "r²SCAN", "program": "dft", "energy_above_hull_meV_per_atom": 7}, "notes_on_the_results": {"notes": ["By their coarse meshes of k-points, the list's energies can be several meV off.", "Spins are parallel out to 3.34 Å, and opposed in all of the Co–Co pairs at 4.07 Å and in all at 5.27 Å. The spins form alternating (100) layers, 2.0 to 4.1 Å apart.", "This is the lowest state found from 11 collinear starts. The list's distances and energies, per Co, are from rougher runs with fewer k-points, on the structure relaxed from parallel spins. With the two compared states relaxed and with the full k-points, this state lies 36 meV per Co below parallel spins. The list leaves out further states, from +21 up."]}}